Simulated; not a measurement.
{"formula": "Ti4CrGa3", "space_group": "I4/mmm", "property": "orbital make-up of the electronic states", "method": {"name": "r²SCAN, with Löwdin's projections of the states", "program": "our DFT code", "known_error": "In our tests on 61 crystals, our DFT code and VASP agreed within 0.05 eV on a centre and 1 point on a share nine times in ten, but another choice of orbitals often changes a share by 10 to 60% of itself, and typically moves a centre by 0.1 eV, or by 0.3 for an early metal's d and 0.7 for a metal's p."}, "notes": ["Our DFT code projects the states on free atoms' orbitals, made orthogonal by Löwdin's method, and our own script averages over energy, so counts and shares are approximate.", "A shell's centre is the mean energy of the middle 80% of its filled states, over all its element's atoms, and its marks are the means around their 10% and 90% points. Its count includes its share of the bonds, so a formally empty shell has one too.", "Energies are from the Fermi level, and states are counted down to −17 eV. A shell may have gaps between its marks, so its centre is a mean and needn't be a level. Weight in a distant band can pull a mark far out, and the centre too.", "Densities of states are of both spins, and are converged to about 5%, except beside narrow peaks and in dips. Those at the Fermi level are averaged over about 0.1 eV, so beside a steep edge they take in its tail.", "The rest of the states lies in shells that aren't named, such as most elements' outer s, or in no orbital, as between the atoms. Most metals' empty p shells aren't projected on, so their neighbours' counts and shares take in part of that weight.", "The remaining notes are on the crystal's structure and ground state.", "r²SCAN puts the magnetic metals Cr, Fe and Co too low in energy beside many of their compounds, so one that has been made can seem unstable, most of all where that element is among its competing phases."], "structure": {"cell": {"a": 4.344, "c": 12.722}, "sites": [["Ti", "8g", 0, 0.5, 0.1204], ["Cr", "2a", 0, 0, 0], ["Ga", "2b", 0, 0, 0.5], ["Ga", "4e", 0, 0, 0.2428]], "relaxed_in": "r²SCAN", "starting_structure": "a calculated one from the Alexandria database"}, "values": {"filled_shells": {"Ti 3d": {"electrons_per_atom": 2.9, "centre_eV": -1.98, "lower_mark_eV": -4.9, "upper_mark_eV": -0.5}, "Cr 3d": {"electrons_per_atom": 5.2, "centre_eV": -1.68, "lower_mark_eV": -3.2, "upper_mark_eV": -1.1}, "Ga 4s": {"electrons_per_atom": 1.1, "centre_eV": -7.45, "lower_mark_eV": -9.4, "upper_mark_eV": -4.5}, "Ga 4p": {"electrons_per_atom": 2.5, "centre_eV": -3.31, "lower_mark_eV": -6.7, "upper_mark_eV": -1.5}}, "states_at_the_fermi_level_per_eV_per_atom": 0.62, "mean_states_per_eV_per_atom_in_ranges_from_the_fermi_level": {"−1.5 to 0 eV": 0.66, "−0.3 to 0 eV": 0.34, "0 to 0.3 eV": 1.13, "0 to 1.5 eV": 1.34}, "shares_at_the_fermi_level_percent": {"Ti 3d": 83, "Cr 3d": 8, "Ga 4p": 5, "the rest": 4}, "states_at_the_fermi_level_per_eV_per_atom_of_its_element": {"Ti 3d": 1.02, "Cr 3d": 0.38, "Ga 4s": 0.005, "Ga 4p": 0.082}}, "ground_state": {"method": "r²SCAN", "program": "our DFT code", "energy_above_hull_meV_per_atom": 86, "magnetic_order": "none"}, "notes_on_the_results": {"notes": ["Within 1.5 eV of the Fermi level the density of states, per eV and atom and averaged over about 0.1 eV, is highest (1.72) at −1.30 eV. It stays above half of that from −1.83 to −1.18 eV, which reaches beyond those 1.5 eV. Within 1.5 eV of the Fermi level it is lowest (0.18) at −0.35 eV."]}, "run_times": {"this_property": ["Our DFT code, r²SCAN single point with density of states (8 atoms, 9×9×9 k-mesh, 16×16×16 k-mesh for the density of states): 15 s on 16 vCPUs (AMD EPYC)."]}}